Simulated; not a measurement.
{"material": "amorphous Al₈₄Nb₁₆ oxide", "nominal_atomic_percent": {"Al": 31.58, "Nb": 6.02, "O": 62.41}, "how_its_cells_were_made": "The learned potential PET-MAD-S 1.6 cooled 6 melts of about 101 atoms (starting temperature 3200 to 3600 K) at 70 to 78 K/ps, with its pressure corrected to DFT's, to 45% of their starting temperature, and then to 300 K in a few ps. VASP, in r²SCAN+rVV10 without spin, then relaxed each glass's atoms and volume at 0 K. Springs kept the hot anions from pairing. So fast a quench leaves more disorder than a real glass has, and the composition may really crystallise or unmix.", "cell": "Number 6 of 6. One cell's values scatter about the glass's.", "atoms_in_the_cell": {"Al": 32, "Nb": 6, "O": 63}, "structure": {"method": "A learned potential's quench, last relaxed in r²SCAN+rVV10 by our DFT code.", "cubic_cell_side_angstrom": 10.36, "positions_angstrom": {"Al": [[9.89, 8.79, 9.19], [3.96, 2.38, 4.02], [1.59, 0.25, 4.55], [4.36, 4.24, 6.59], [9.08, 0.2, 3.55], [5.93, 0.21, 2.69], [5.86, 0.1, 10.07], [0.08, 5.29, 3.78], [0.24, 8.15, 3.5], [10.19, 4.44, 7.31], [5.06, 6.92, 5.32], [1.24, 2.82, 9.23], [3.03, 0.38, 9.44], [7.7, 8.51, 1.86], [0.24, 0.45, 0.61], [4.41, 2.99, 9.04], [3.32, 5.06, 3.54], [7.29, 4.08, 8.17], [1.42, 5.99, 8.89], [3.7, 3.86, 1.08], [6.88, 4.22, 0.74], [7.14, 5.08, 3.65], [9.73, 2.77, 1.72], [8.11, 6.22, 5.81], [9.62, 8.94, 6.13], [2.01, 9.12, 7.27], [1.6, 6.59, 5.8], [4.55, 10.15, 5.48], [0.05, 2.82, 4.71], [7.22, 6.94, 9.59], [10.04, 7.28, 0.92], [2.6, 1.81, 6.67]], "Nb": [[4.29, 7.47, 8.14], [4.94, 6.92, 1.82], [8.69, 1.47, 8.22], [3.17, 9.94, 2.19], [7.1, 1.84, 5.02], [6.88, 9.17, 7.45]], "O": [[10.27, 10.0, 4.82], [2.69, 7.65, 6.67], [7.3, 5.17, 9.64], [8.73, 5.75, 4.13], [4.69, 0.34, 1.26], [8.26, 7.21, 0.81], [3.31, 3.39, 2.7], [1.67, 9.18, 3.3], [3.16, 6.35, 9.09], [5.06, 8.49, 6.24], [4.58, 1.2, 9.24], [0.31, 7.09, 9.65], [8.58, 10.26, 6.9], [8.19, 3.51, 1.63], [0.94, 5.87, 7.2], [10.21, 2.64, 7.74], [3.54, 8.22, 1.57], [2.61, 10.12, 5.97], [7.61, 2.44, 6.79], [5.27, 3.54, 0.26], [0.27, 6.67, 2.46], [8.99, 1.81, 4.52], [3.15, 3.32, 7.48], [8.22, 8.29, 8.84], [9.05, 8.82, 2.96], [0.34, 8.87, 7.55], [7.87, 2.76, 9.27], [4.35, 5.99, 6.68], [6.28, 7.92, 2.7], [4.09, 1.59, 5.68], [6.26, 7.09, 7.94], [8.45, 5.1, 7.19], [10.26, 9.03, 0.64], [6.18, 0.23, 6.15], [4.24, 6.59, 3.83], [6.26, 5.25, 2.14], [5.6, 7.08, 0.09], [8.13, 7.96, 6.17], [0.63, 4.46, 9.09], [0.33, 2.27, 0.3], [5.43, 9.09, 8.88], [9.83, 0.29, 9.3], [9.86, 1.0, 2.18], [7.11, 0.35, 8.79], [1.98, 1.25, 8.31], [5.55, 3.8, 7.85], [0.18, 3.62, 3.08], [3.02, 9.12, 8.69], [6.52, 6.05, 5.07], [10.3, 4.31, 5.52], [2.86, 3.21, 10.04], [4.6, 9.73, 3.71], [4.08, 4.03, 4.88], [3.52, 5.53, 1.66], [6.99, 3.58, 4.52], [2.1, 0.23, 0.6], [0.23, 7.54, 5.17], [1.34, 1.88, 5.38], [1.81, 5.63, 4.32], [5.57, 1.78, 3.53], [7.35, 0.2, 3.78], [6.96, 9.99, 1.17], [2.71, 1.06, 3.41]]}}, "density": {"method": "The volume that VASP's r²SCAN+rVV10 gave after the learned potential's quench.", "known_error": "It was 4% from the measured density (root mean square) in 45 oxide glasses and dense films.", "g_per_cm3": 3.63}, "thermal_conductivity": {"method": "Calculated by the harmonic theory of Allen and Feldman, in r²SCAN+rVV10 without spin, by our plane-wave PAW DFT code. That relaxed the cell's atoms again at its volume, to 0.003 eV/Å, and found its force constants by perturbation theory, at 500 eV and Γ. They were interpolated to 4×4×4 wavevectors, with the long-ranged forces of the Born charges. A mode's diffusivity sums its couplings to the others by the heat flux, and we gave that sum's delta function a Gaussian's standard deviation of 1.5 meV, which is four spacings of the lower half of the modes. The modes have Bose–Einstein statistics, and the structure is frozen at every temperature. Anharmonicity, the long free paths of sound waves, any electrons' heat and a film's interfaces are left out.", "known_error": "It usually reads low, and it failed its check on films. For about 55 bulk oxide glasses at room temperature, it gave a median 0.8 of the measured value, and 0.65 to 1.1 for eight in ten. About a quarter of those were measured as diffusivities, which we multiplied by our own heat capacities. For 19 oxide and nitride films the median was 0.8 too, but that range was 0.5 to 1.6, and it predicted the changes between one laboratory's films no better than assuming none. In–Zn and In–Ga–Zn oxides read 0.45 to 0.75, and no oxide of Hf or Zr could be checked. Other temperatures are nearly unchecked, and the cold values can be much lower still, as Si₃N₄'s was at 100 K.", "at_300_k_w_per_m_k": 1.34, "along_x_y_and_z_at_300_k_w_per_m_k": [1.27, 1.37, 1.38], "by_temperature_w_per_m_k": {"100 K": 0.51, "150 K": 0.808, "200 K": 1.04, "250 K": 1.21, "300 K": 1.34, "400 K": 1.5, "500 K": 1.6, "600 K": 1.65}}, "dielectric_response": {"method": "Perturbation theory in r²SCAN+rVV10 by our DFT code, on a shifted 2×2×2 mesh, with the ions' part from the harmonic modes at Γ. One soft mode can dominate that part in a cell.", "known_error": "These weren't themselves checked against measurements. In 356 oxide cells both constants were a median 2% above those of a method in VASP, whose static constant erred by about 25% against measured oxides. That one was 1.6 to 1.8 times too high for five of nine films with much La or Zr, and only 0.4 to 0.6 of the four highest measured constants, those of Nb₂O₅, SrTa₂O₆, LaLuO₃ and a bismuth borate.", "electronic_dielectric_constant": 3.32, "static_dielectric_constant": 11.3, "mean_born_charges_e": {"Al": 2.89, "Nb": 5.43, "O": -1.99}}, "run_times": ["r²SCAN+rVV10 relaxation, perturbation theory with a field and Allen–Feldman sums in our DFT code (101 atoms): 397 s on 16 vCPUs (AMD EPYC)."]}